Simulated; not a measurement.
{"material": "amorphous Mg₂Nb₂O₇ on GaAs", "family": "amorphous insulators on silicon, germanium and other cubic channels", "design": {"channel": "GaAs", "host": "Nb", "guest": "Mg", "share": 0.5, "nitrogen": 0}, "what": "band alignment of amorphous Mg₂Nb₂O₇ and GaAs(001), as the mean of 10 stacks", "method": "A stack is periodic, with two abrupt interfaces on GaAs(001), and has no native oxide, interlayer or hydrogen. No fixed charge is added. Both of the channel's faces end in Ga. The insulator has just enough extra anions to take the electrons of the faces' cut bonds. The insulator was melted and quenched between the faces by the learned potential PET-MAD, with every mass set to 25 u, under restraints that keep the channel whole, its back bonds free of anions, the anions apart and the film unpolarised. Then r²SCAN relaxed it for up to about eight steps at one k-point, with the channel's inner planes held, and lined up the two sides by the potentials at their atoms. The insulator's edges are medians over 6 cells of the glass alone, which PET-MAD quenched and r²SCAN relaxed. They are from PBE0 with 1/ε∞ of exact exchange, in one snapshot of PET-MAD's zero-point and 300 K vibrations. The channel's edges are HSE06's at r²SCAN's lattice, with the valence edge raised as spin–orbit coupling raises r²SCAN's. The code is our DFT code, but for the channel's lattice and spin–orbit shift and the glass's ε∞, which are VASP's. VASP is version 6.6.1, in our patched build r9 for the channel, and our patched build r10 for the permittivity. Stacks and cells of the glass are tested by their structures, with limits of our own, and those that fail are left out of the means. A stack fails if no chain of bonds leads through its insulator, if it holds a molecule of N₂, or if it partly crystallised. A cell of the glass fails for either of the last two reasons, and also counts as partly crystallised if neighbouring cations' bond-order vectors q₆ overlap by over 0.5 on average. One with a bond between two anions is also run in r²SCAN on 2×2×2 k-points, and fails unless it has a gap of at least 0.5 eV there. Any that fail several tests are counted under only one. The method's own check against measurements was made without these tests. In 6 of the 6 cells of the glass that count, the conduction edge passes over a different number of empty levels in the snapshot than at rest, so its shift with the vibrations is partly a change of level. PET-MAD gives forces in two ways, as the gradient of its energy and by a quicker direct prediction, which needn't agree with it. The glass alone was quenched with the gradient. The stacks, and the glasses in the method's own check against measurements, were quenched with the direct forces. On average, the middles of the stacks' films are 87% as dense as the glass. The optical permittivity is from r²SCAN in VASP.", "check_against_measurements": {"summary": "This method failed its check, against internal photoemission from one group on 12 channels and photoemission from seven groups on silicon. Between channels, a change in the insulator's conduction edge over the channel's valence edge was 0.68 eV off (root mean square), where 0.5 was allowed and predicting no change gives 0.70. A change of insulator was 0.69 eV off for electrons, against 0.64, and 0.87 for holes, against 0.92. Without silica, both were about twice as far off as predicting no change. Against internal photoemission, the conduction edges of insulators other than silica lay 0.5 eV too low on silicon, on average, and 0.5 eV too high on germanium. Barriers for holes were 0.7 eV too high on average, and Al₂O₃'s and HfO₂'s on silicon 0.9 to 2.3 eV too high. Nine of the alloy channels weren't compared, SiGe among them. The channel's gap, which the barrier for electrons subtracts, is unchecked, as are the density, the permittivity and the bonds.", "properties": {}}, "caveats": ["The potential feels no long-range field, and it sets where the ions near the interface end up, and so the interface's dipole. Melting eight pairs again in r²SCAN moved their mean barriers by up to 0.7 eV, and the standard errors leave that out.", "A stack has a gap if r²SCAN gives it over 0.3 eV at its one k-point. The others are averaged in, and the mean is unsound if they are the majority.", "By our own rule, a cell is partly crystallised if its cations' strongest Bragg peak is over half a perfect crystal's. Glassy ones have 0.15 to 0.4 of it, and some lie between.", "The hybrid's gaps of these glasses can miss those of real films by about 2 eV either way. Silica's is 9.9 eV against a measured 8.9 (Afanas'ev and Stesmans, 2000)."], "percent_of_stacks_with_a_gap": 100.0, "channel_gap_ev": 1.231, "values": {"electron_barrier_ev": 1.144, "hole_barrier_ev": 3.477, "insulator_gap_ev": 5.852, "density_g_cm3": 3.827, "optical_permittivity": 3.555}, "standard_errors_of_sampling": {"electron_barrier_ev": 0.085, "hole_barrier_ev": 0.083, "insulator_gap_ev": 0.061, "density_g_cm3": 0.046, "optical_permittivity": 0.046}, "standard_deviation_between_stacks_ev": 0.228, "with_the_glass_edges_from": {"r2scan": {"electron_barrier_ev": 0.373, "hole_barrier_ev": 2.25}, "hse06": {"electron_barrier_ev": 0.691, "hole_barrier_ev": 2.974}, "dielectric_dependent_pbe0_at_rest": {"electron_barrier_ev": 1.147, "hole_barrier_ev": 3.56}}, "tests_of_the_structures": {"stacks": {"calculated": 10, "passed": 10}, "cells_of_the_glass": {"calculated": 6, "passed": 6}}, "definitions": "The barrier for holes is the channel's valence edge less the insulator's, and that for electrons is the insulator's conduction edge less the channel's. By our own rule, the glass's valence edge passes over one filled level for every 20 anions, which in oxides usually puts it 0.2 to 0.7 eV under the highest, and with nitrogen can put it further. Its conduction edge passes over up to as many empty levels that are spread over fewer than ten atoms.", "run_times": ["r²SCAN and HSE06 on the channel's crystal in our DFT code (8 atoms): 46 s on 16 vCPUs (Intel Xeon).", "melt and quench of the insulator on the channel with PET-MAD, 10 runs (243 atoms): 512 to 2,111 s each on 16 vCPUs (AMD EPYC, Intel Xeon).", "r²SCAN relaxation of the stack in our DFT code, 10 runs (243 atoms): 251 to 1,042 s each on 16 vCPUs (AMD EPYC, Intel Xeon).", "melt, quench and vibrations of the glass with PET-MAD, on its energy's gradient, 6 runs (110 atoms): 4,148 to 4,518 s each on 4 vCPUs (AMD EPYC).", "r²SCAN relaxation of the glass in our DFT code, 6 runs (110 atoms): 170 to 470 s each on 16 vCPUs (AMD EPYC, Intel Xeon).", "levels of the glass in our DFT code, once with HSE06 and twice with dielectric-dependent PBE0, 6 runs (110 atoms): 297 to 519 s each on 16 vCPUs (AMD EPYC)."]}